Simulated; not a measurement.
{"formula": "Ca2Ni12Ge7", "space_group": "P-6", "property": "band gap", "method": {"name": "HSE06, without phonons or spin–orbit coupling", "program": "dft", "known_error": "In our tests HSE06 closed several narrow gaps, of up to 0.3 eV, and an optical one of 0.75 eV. A zero can also be false where the real crystal has a lower symmetry."}, "values": {"band_gap_eV": 0.0}, "structure": {"cell": {"a": 9.36, "c": 3.747}, "sites": [["Ca", "1a", 0, 0, 0], ["Ca", "1d", "1/3", "2/3", 0.5], ["Ni", "3j", 0.1133, 0.3834, 0], ["Ni", "3j", 0.3863, 0.2024, 0], ["Ni", "3k", 0.0377, 0.7535, 0.5], ["Ni", "3k", 0.555, 0.1297, 0.5], ["Ge", "1e", "2/3", "1/3", 0], ["Ge", "3j", 0.0607, 0.6053, 0], ["Ge", "3k", 0.2628, 0.0327, 0.5]], "relaxed_in": "r²SCAN", "starting_structure": "a calculated one from the Alexandria database"}, "ground_state": {"method": "r²SCAN", "program": "dft", "energy_above_hull_meV_per_atom": 12, "band_gap_eV": 0.0, "magnetic_order": "none"}, "run_times": {"this_property": ["HSE06 single point with band energies (21 atoms, 63 k-points, bands at 9 k-points): 2.8 min on 16 vCPUs (AMD EPYC)."]}}